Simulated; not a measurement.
{"formula": "Mn5Co3", "space_group": "Cmmm", "property": "Bader charges", "method": {"name": "r²SCAN, with Bader's analysis of the density", "program": "our DFT code", "known_error": "In our tests on over 100 crystals, our DFT code's and VASP's mean charges of an element differed by 0.01 e in the median, and by about 0.3 e at most, in perchlorates, where our DFT code's match a calculation with all the electrons."}, "notes": ["Sites are numbered by element in the order of the structure's list, and are given only where an element's atoms differ by 0.05 e or more.", "A Bader charge is not an oxidation state: in a salt it's usually smaller, and in an alloy it also counts how the atoms share the space.", "Our own script averages the atoms' charges, and gives any maximum of the density on a bond between two like atoms of a non-metal or metalloid to those atoms.", "Electrons between the atoms, as in an electride, count as an atom's unless the density has a maximum there.", "The remaining notes are on the crystal's structure and ground state.", "r²SCAN puts the magnetic metals Cr, Fe and Co too low in energy beside many of their compounds, so one that has been made can seem unstable, most of all where that element is among its competing phases.", "r²SCAN can give a metal moments that are too large, or that the real one lacks, and can choose the wrong order.", "r²SCAN's large moments on Mn made several metals' volumes over 5% too large in our tests."], "caution": "The crystal's structure or ground state is in some doubt; see the notes after the results.", "structure": {"cell": {"a": 8.179, "b": 5.862, "c": 4.084}, "sites": [["Mn", "2a", 0, 0, 0], ["Mn", "4e", 0.25, 0.25, 0], ["Mn", "4j", 0, 0.2642, 0.5], ["Co", "2b", 0.5, 0, 0], ["Co", "4h", 0.2458, 0, 0.5]], "relaxed_in": "r²SCAN", "starting_structure": "a calculated one from the Alexandria database"}, "values": {"mean_charges_e": {"Mn": 0.29, "Co": -0.49}, "charges_of_unlike_sites_e": {"Mn1": 0.02, "Mn2": 0.36, "Mn3": 0.36}, "mean_basin_volumes_Å3": {"Mn": 11.7, "Co": 13.1}}, "ground_state": {"method": "r²SCAN", "program": "our DFT code", "energy_above_hull_meV_per_atom": 53, "magnetic_order": "ferrimagnetic"}, "notes_on_the_results": {"notes": ["The remaining notes are on the crystal's structure and ground state.", "The crystal's relaxation moved far from the starting structure."]}, "run_times": {"this_property": ["Our DFT code, r²SCAN single point with Bader charges (8 atoms, 864 k-points, spin-polarised): 37 s on 16 vCPUs (AMD EPYC)."]}}